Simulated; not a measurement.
{"formula": "FePS", "space_group": "Pmn2_1", "property": "electric field gradients and quadrupole couplings", "method": {"name": "r²SCAN", "program": "dft", "known_error": "In our tests on 74 crystals, none a known magnet or with a U, 83 quadrupole couplings lay typically 10% from the measured ones, but small ones can be far off, and in four salts with nearly degenerate d orbitals Fe's Mössbauer splittings were mostly 1.6 to 3 times too large."}, "notes": ["The gradients are for atoms at rest. Vzz is the tensor's principal value of largest size. A coupling is the size of eQVzz/h, for the isotope's tabulated quadrupole moment Q (Stone, IAEA, INDC(NDS)-0833, 2021).", "The gradients are those of the magnetic state, whose order, uneven filling of the orbitals or slight distortion can give a site a gradient or an asymmetry that the structure's symmetry forbids. Where it makes a site's atoms differ, the largest is given. An NQR line leaves out the hyperfine field of that order, which would split it.", "The remaining notes are on the crystal's structure and ground state.", "r²SCAN can give a metal moments that are too large, or that the real one lacks, and can choose the wrong order."], "caution": "Some of these results are doubtful; see the notes after them.", "structure": {"cell": {"a": 3.138, "b": 5.537, "c": 4.639}, "sites": [["Fe", "2a", 0, 0.2495, 0], ["P", "2a", 0, 0.6191, 0.1867], ["S", "2a", 0, 0.8722, 0.8239]], "relaxed_in": "r²SCAN", "starting_structure": "a calculated one from the Open Quantum Materials Database"}, "values": {"sites": {"Fe": {"Vzz_1e21_V_per_m2": -8.85, "asymmetry": 0.66}, "P": {"Vzz_1e21_V_per_m2": 9.2, "asymmetry": 0.82}, "S": {"Vzz_1e21_V_per_m2": 7.87, "asymmetry": 0.03, "Vzz_axis": "towards a neighbouring P", "isotope": "33S", "quadrupole_coupling_size_MHz": 13.2, "highest_NQR_line_MHz": 6.6}}}, "ground_state": {"method": "r²SCAN", "program": "dft", "energy_above_hull_meV_per_atom": 20, "magnetic_order": "antiferromagnetic"}, "notes_on_the_results": {"notes": ["Among the atoms of S, Vzz lies along 2 different directions.", "By Löwdin's projections, S's p orbital along the axis of Vzz holds 1.31 electrons, and the two across it 1.55 each on average. These counts move charge from anions to cations, so they compare only between sites with like neighbours, and to about 0.03 electron. In our tests such counts followed large changes of a gradient, but not always those of about 10%.", "At Fe and P, a coarser mesh of k-points may change the gradient by up to a quarter, or by 0.04 × 10²¹ V/m² where it is small.", "Where the asymmetry is near 1, Vzz's sign and axis say little.", "The remaining notes are on the crystal's structure and ground state.", "The crystal lies 20 meV per atom above another structure of this formula, one from our own calculations in space group P2_1/c."]}, "run_times": {"this_property": ["r²SCAN single point with electric field gradients, 2 runs (12 atoms, spin-polarised): 45 s (576 k-points) and 92 s (1,120 k-points) on 16 vCPUs (AMD EPYC).", "r²SCAN single point (12 atoms, 576 k-points, spin-polarised): 63 s on 16 vCPUs (AMD EPYC).", "Together these used 53 vCPU-minutes."]}}